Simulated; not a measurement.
{"formula": "Ca4ZrTi3Si4O20", "space_group": "P-1", "property": "electric field gradients and quadrupole couplings", "method": {"name": "r²SCAN", "program": "dft", "known_error": "In our tests on 74 crystals, 83 quadrupole couplings of various elements lay typically 10% from the measured ones, and within 25% four times in five, though small ones can be far off."}, "notes": ["The gradients are for atoms at rest. Vzz is the tensor's principal value of largest size. A coupling is the size of eQVzz/h, for the isotope's tabulated quadrupole moment Q (Stone, IAEA, INDC(NDS)-0833, 2021). A site's number counts its element's sites in the structure's order.", "The remaining notes are on the crystal's structure and ground state.", "In a wide-gap oxide of Ti, V, Nb, Ta, Mo or W, the gap in r²SCAN is typically 0 to 15% below the measured edge of absorption, by our tests."], "caution": "Some of these results are doubtful; see the notes after them.", "structure": {"cell": {"a": 6.609, "b": 7.12, "c": 8.766, "alpha": 89.46, "beta": 89.23, "gamma": 66.4}, "sites": [["Ca", "2i", 0.0056, 0.2735, 0.6652], ["Ca", "2i", 0.495, 0.2607, 0.1722], ["Zr", "1a", 0, 0, 0], ["Ti", "1c", 0, 0.5, 0], ["Ti", "1f", 0.5, 0, 0.5], ["Ti", "1h", 0.5, 0.5, 0.5], ["Si", "2i", 0, 0.7507, 0.6779], ["Si", "2i", 0.4946, 0.2544, 0.8166], ["O", "2i", -0.0014, 0.7376, 0.0817], ["O", "2i", 0.1067, 0.372, 0.2097], ["O", "2i", 0.1057, 0.8802, 0.7779], ["O", "2i", 0.1839, 0.5814, 0.5669], ["O", "2i", 0.1852, 0.0987, 0.4392], ["O", "2i", 0.311, 0.4192, 0.9297], ["O", "2i", 0.3302, 0.901, 0.0636], ["O", "2i", 0.4007, 0.1194, 0.7102], ["O", "2i", 0.3978, 0.6167, 0.29], ["O", "2i", 0.4947, 0.7504, 0.5685]], "relaxed_in": "r²SCAN", "starting_structure": "a calculated one from the Materials Project"}, "values": {"sites": {"Ca1": {"Vzz_1e21_V_per_m2": 5.85, "asymmetry": 0.76, "isotope": "43Ca", "quadrupole_coupling_size_MHz": 5.77, "highest_NQR_line_MHz": 1.16}, "Ca2": {"Vzz_1e21_V_per_m2": 5.05, "asymmetry": 0.5, "isotope": "43Ca", "quadrupole_coupling_size_MHz": 4.98, "highest_NQR_line_MHz": 1.04}, "Zr": {"Vzz_1e21_V_per_m2": -12.4, "asymmetry": 0.44, "isotope": "91Zr", "quadrupole_coupling_size_MHz": 52.8, "highest_NQR_line_MHz": 15.3}, "Ti1": {"Vzz_1e21_V_per_m2": -11.8, "asymmetry": 0.37, "Vzz_axis": "towards a neighbouring O", "isotope": "49Ti", "quadrupole_coupling_size_MHz": 70.3, "highest_NQR_line_MHz": 14.9}, "Ti2": {"Vzz_1e21_V_per_m2": -7.83, "asymmetry": 0.33, "Vzz_axis": "towards a neighbouring O", "isotope": "49Ti", "quadrupole_coupling_size_MHz": 46.8, "highest_NQR_line_MHz": 9.92}, "Ti3": {"Vzz_1e21_V_per_m2": -8.93, "asymmetry": 0.13, "Vzz_axis": "towards a neighbouring O", "isotope": "49Ti", "quadrupole_coupling_size_MHz": 53.3, "highest_NQR_line_MHz": 11.4}, "Si1": {"Vzz_1e21_V_per_m2": -0.82, "asymmetry": 0.69}, "Si2": {"Vzz_1e21_V_per_m2": 1.08, "asymmetry": 0.75}, "O1": {"Vzz_1e21_V_per_m2": 0.9, "asymmetry": 0.71, "isotope": "17O", "quadrupole_coupling_size_MHz": 0.557, "highest_NQR_line_MHz": 0.155}, "O2": {"Vzz_1e21_V_per_m2": 4.99, "asymmetry": 0.23, "isotope": "17O", "quadrupole_coupling_size_MHz": 3.09, "highest_NQR_line_MHz": 0.917}, "O3": {"Vzz_1e21_V_per_m2": 4.64, "asymmetry": 0.27, "isotope": "17O", "quadrupole_coupling_size_MHz": 2.87, "highest_NQR_line_MHz": 0.85}, "O4": {"Vzz_1e21_V_per_m2": 4.95, "asymmetry": 0.13, "isotope": "17O", "quadrupole_coupling_size_MHz": 3.06, "highest_NQR_line_MHz": 0.916}, "O5": {"Vzz_1e21_V_per_m2": 5.4, "asymmetry": 0.35, "isotope": "17O", "quadrupole_coupling_size_MHz": 3.34, "highest_NQR_line_MHz": 0.979}, "O6": {"Vzz_1e21_V_per_m2": 4.93, "asymmetry": 0.3, "isotope": "17O", "quadrupole_coupling_size_MHz": 3.05, "highest_NQR_line_MHz": 0.899}, "O7": {"Vzz_1e21_V_per_m2": 4.49, "asymmetry": 0.25, "isotope": "17O", "quadrupole_coupling_size_MHz": 2.78, "highest_NQR_line_MHz": 0.824}, "O8": {"Vzz_1e21_V_per_m2": 5.32, "asymmetry": 0.21, "isotope": "17O", "quadrupole_coupling_size_MHz": 3.29, "highest_NQR_line_MHz": 0.979}, "O9": {"Vzz_1e21_V_per_m2": 5.03, "asymmetry": 0.27, "isotope": "17O", "quadrupole_coupling_size_MHz": 3.11, "highest_NQR_line_MHz": 0.921}, "O10": {"Vzz_1e21_V_per_m2": -0.93, "asymmetry": 0.81, "isotope": "17O", "quadrupole_coupling_size_MHz": 0.574, "highest_NQR_line_MHz": 0.157}}}, "ground_state": {"method": "r²SCAN", "program": "dft", "energy_above_hull_meV_per_atom": 10, "magnetic_order": "none"}, "notes_on_the_results": {"notes": ["Where the asymmetry is near 1, Vzz's sign and axis say little."]}, "run_times": {"this_property": ["r²SCAN single point with electric field gradients (32 atoms, 120 k-points): 21 s on 16 vCPUs (AMD EPYC)."]}}